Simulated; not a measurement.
{"formula": "ScRuIrGa", "space_group": "F-43m", "property": "orbital make-up of the electronic states", "method": {"name": "r²SCAN, with Löwdin's projections of the states", "program": "our DFT code", "known_error": "In our tests on 61 crystals, our DFT code and VASP agreed within 0.05 eV on a centre and 1 point on a share nine times in ten, but another choice of orbitals often changes a share by 10 to 60% of itself, and typically moves a centre by 0.1 eV, or by 0.3 for an early metal's d and 0.7 for a metal's p."}, "notes": ["Our DFT code projects the states on free atoms' orbitals, made orthogonal by Löwdin's method, and our own script averages over energy, so counts and shares are approximate.", "A shell's centre is the mean energy of the middle 80% of its filled states, over all its element's atoms, and its marks are the means around their 10% and 90% points. Its count includes its share of the bonds, so a formally empty shell has one too.", "Energies are from the Fermi level, and states are counted down to −12 eV, or −17 for Sc 3d, Ga 4s and Ga 4p. A shell may have gaps between its marks, so its centre is a mean and needn't be a level. Weight in a distant band can pull a mark far out, and the centre too.", "Densities of states are of both spins, and are converged to about 5%, except beside narrow peaks and in dips. Those at the Fermi level are averaged over about 0.1 eV, so beside a steep edge they take in its tail.", "The rest of the states lies in shells that aren't named, such as most elements' outer s, or in no orbital, as between the atoms. Most metals' empty p shells aren't projected on, so their neighbours' counts and shares take in part of that weight.", "The d shell of Sc is wide enough to take in part of the neighbours' states, so its weight in the filled states and at the Fermi level can be too high.", "These states are calculated without spin–orbit coupling, which would split Ir 5d."], "values": {"filled_shells": {"Sc 3d": {"electrons_per_atom": 1.8, "centre_eV": -2.38, "lower_mark_eV": -5.4, "upper_mark_eV": -0.5}, "Ru 4d": {"electrons_per_atom": 7.5, "centre_eV": -1.65, "lower_mark_eV": -4.0, "upper_mark_eV": -0.4}, "Ir 5d": {"electrons_per_atom": 8.1, "centre_eV": -2.49, "lower_mark_eV": -4.2, "upper_mark_eV": -0.8}, "Ga 4s": {"electrons_per_atom": 1.1, "centre_eV": -7.04, "lower_mark_eV": -8.3, "upper_mark_eV": -1.9}, "Ga 4p": {"electrons_per_atom": 2.2, "centre_eV": -3.41, "lower_mark_eV": -5.2, "upper_mark_eV": -0.9}}, "states_at_the_fermi_level_per_eV_per_atom": 0.68, "mean_states_per_eV_per_atom_in_ranges_from_the_fermi_level": {"−1.5 to 0 eV": 1.25, "−0.3 to 0 eV": 0.92, "0 to 0.3 eV": 0.53, "0 to 1.5 eV": 0.18}, "shares_at_the_fermi_level_percent": {"Ru 4d": 39, "Ir 5d": 17, "Sc 3d": 16, "Ga 4p": 16, "Ga 4s": 4, "the rest": 8}, "states_at_the_fermi_level_per_eV_per_atom_of_its_element": {"Sc 3d": 0.43, "Ru 4d": 1.06, "Ir 5d": 0.46, "Ga 4s": 0.12, "Ga 4p": 0.43}}, "structure": {"cell": {"a": 6.203}, "sites": [["Sc", "4a", 0, 0, 0], ["Ru", "4c", 0.25, 0.25, 0.25], ["Ir", "4d", 0.75, 0.75, 0.75], ["Ga", "4b", 0.5, 0.5, 0.5]], "relaxed_in": "r²SCAN", "starting_structure": "a calculated one from the Alexandria database"}, "ground_state": {"method": "r²SCAN", "program": "our DFT code", "energy_above_hull_meV_per_atom": 33, "magnetic_order": "none"}, "notes_on_the_results": {"notes": ["Within 1.5 eV of the Fermi level the density of states, per eV and atom and averaged over about 0.1 eV, is highest (2.03) at −1.00 eV. It stays above half of that from −1.18 to −0.58 eV. Within 1.5 eV of the Fermi level it is lowest (0.032) at +1.15 eV."]}, "run_times": {"this_property": ["Our DFT code, r²SCAN single point with density of states (4 atoms, 10×10×10 k-mesh, 18×18×18 k-mesh for the density of states): 25 s on 4 vCPUs (Intel Xeon)."]}}